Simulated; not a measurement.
{"formula": "P", "space_group": "Cmce", "property": "point defect", "of": {"defect": "O on P's site"}, "method": {"name": "HSE06 supercell at one k-point, with the atoms relaxed from where r²SCAN+rVV10 left them after a search in PBEsol, and corrected for its size, with r²SCAN+rVV10's changes of energy in a larger supercell of 96 atoms", "program": "VASP 6.6.1, with our DFT code for the band gap and the permittivities, our DFT code for the step to the valence-band top and the gap's change on relaxing, and pydefect 0.10.1 for the correction", "known_error": "Twenty donors' levels were 0.13 eV from measured ones on average, but the eight deeper than 0.1 eV were 0.3 off and the worst 1.2; those tests had no larger supercell, no relaxation in the hybrid and no host whose gap r²SCAN closes. Any check of this hybrid's levels against measurement, here or in the notes, used r²SCAN's step from the supercell's highest filled level to the valence-band top. None was repeated with the hybrid's own step, which is used here. That step is calculated in our DFT code, and is taken to be the same in VASP."}, "notes": ["Charges from +1 to −1 were calculated, in a supercell of 48 atoms whose images lie 9.9 Å apart. There, at one mean-value k-point, away from Γ, VASP relaxed eight defect structures with PBEsol, and then, with r²SCAN+rVV10, the best at each charge that the defect held. A relaxation stops, often at its first step in the second functional, once it is predicted to gain under 4 meV more in the first or 8 meV in the second, and that gain is counted. One that runs out of steps may have up to 50 meV left. The size correction (after Kumagai and Oba) uses a static permittivity of 7.0 to 13.4 by axis, from our DFT code's perturbation theory with r²SCAN. That functional gives this crystal next to no gap, so the permittivity is a rough one, from a coarse k-mesh that avoids the points of high symmetry, and with the response to a field in HSE06.", "Only the nearest neighbours are listed, so longer bonds may be left out."], "caution": "The crystal's structure or ground state is in some doubt; see the notes after the results.", "structure": {"cell": {"a": 3.302, "b": 10.695, "c": 4.467}, "sites": [["P", "8f", 0, 0.0991, 0.0851]], "relaxed_in": "r²SCAN+rVV10", "starting_structure": "a measured one from the Crystallography Open Database"}, "values": {"host_band_gap_eV": 0.54, "stable_charges": [0, -1], "transition_levels": [{"charges": "0/-1", "above_valence_band_eV": 0.08, "below_conduction_band_eV": 0.46}]}, "ground_state": {"method": "r²SCAN+rVV10", "program": "our DFT code", "energy_above_hull_meV_per_atom": 0, "magnetic_order": "none"}, "notes_on_the_results": {"notes": ["VASP then relaxed the perfect cell and three of the defect's structures in HSE06, on the same lattice but without dispersion forces. The perfect cell's atoms moved by up to 0.01 Å, which gained 0.04 eV, and the defect's structures were given the same moves beforehand. The valence-band top is the perfect cell's highest level, moved by HSE06's own step from its k-point to the true top. The gap of 0.54 eV is HSE06's by our DFT code on r²SCAN's structure, plus the 0.14 eV by which relaxing widened it in the crystal's own cell. The step from the perfect cell's highest filled level to the valence-band top is 0.75 eV, by two HSE06 runs in our DFT code: the relaxed perfect supercell at its one k-point, and the crystal's own cell on a k-mesh, with its atoms given that part of the supercell's moves which keeps the crystal's symmetry. Having only one k-point shifts that level, usually downwards through the exact exchange, and counting the step from it cancels that error.", "With r²SCAN+rVV10, VASP also relaxed the states that are stable or nearly so in a larger supercell, of 96 atoms whose images lie 13.3 Å apart, and corrected them likewise. That changed their energies by +0.01 eV at 0 and +0.09 eV at −1. HSE06 wasn't run in that cell, and its energies at those charges are given the same changes.", "As the Fermi level rises through the gap, the defect's charge goes from 0 to −1. (0/−1) lies 0.08 eV above the valence-band top and 0.46 eV below the conduction-band bottom. No positive state was found to be stable in the gap.", "Counting from the valence-band top, the study from r²SCAN+rVV10's energies, in HSE06's gap of 0.40 eV on r²SCAN's structure, has (0/−1) shallow, about 0.022 eV from the valence-band top by a hydrogen-like model.", "At a charge of 0, with one unpaired electron and 62% of the atoms' spin on one P, it has 2 P at 1.66 Å, where P had 3 P at 2.22 Å, and lies 0.7 Å off the site. At a charge of −1, it has 2 P at 1.66 Å, where P had 3 P at 2.22 Å, and lies 0.7 Å off the site.", "At a charge of +1 it can rearrange, but the best such structure that was found misses being stable by 0.75 eV where it comes nearest: it has 2 P at 1.70 Å, where P had 3 P at 2.22 Å, and lies 0.7 Å off the site.", "The defect's own relaxation in HSE06 gained 0.02 eV at +1, 0.01 eV at 0 and 0.01 eV at −1.", "The remaining notes are on the crystal's structure and ground state.", "The ground state's bands, in r²SCAN+rVV10, touch or overlap only slightly, and that functional can close a real gap."]}, "run_times": {"this_property": ["Our DFT code, r²SCAN single point, 2 runs (4 atoms): 2 s (144 k-points) and 6 s (2,646 k-points) on 4 vCPUs (AMD EPYC).", "Our DFT code, r²SCAN single point with band energies, 3 runs (4 atoms): from 3 s (576 k-points, bands at 4 k-points) to 6 s (576 k-points, bands at 429 k-points) on 4 vCPUs (AMD EPYC), summing to 12 s.", "Our DFT code, r²SCAN single point with band energies (4 atoms, 576 k-points, bands at 1,475 k-points): 5 s on 16 vCPUs (AMD EPYC).", "Our DFT code, HSE06 single point with band energies, 2 runs (4 atoms, 300 k-points): 18 s (bands at 2 k-points) and 21 s (bands at 4 k-points) on 16 vCPUs (AMD EPYC).", "Our DFT code, r²SCAN DFPT permittivity and Born charges with their ground state, stopped by an error (4 atoms, 135 k-points): 3 s on 16 vCPUs (AMD EPYC).", "Our DFT code, HSE06 DFPT permittivity and Born charges with their ground state (4 atoms, 135 k-points): 2.9 min on 16 vCPUs (AMD EPYC).", "Our DFT code, r²SCAN DFPT Γ-point phonons with their ground state (4 atoms, 135 k-points): 45 s on 4 vCPUs (AMD EPYC).", "pydefect, finite-size charge corrections, 10 runs: 2 to 3 s each on 4 vCPUs (AMD EPYC), summing to 21 s.", "Our DFT code, HSE06 single point of the perfect supercell for the step to the valence-band top (48 atoms, 1 k-point): 6 s on 16 vCPUs (Intel Xeon).", "Our DFT code, HSE06 single point with band edges, on the relaxed atoms, for the step to the valence-band top (4 atoms, 240 k-points): 6 s on 16 vCPUs (Intel Xeon).", "Our DFT code, HSE06 single point with band edges for the step to the valence-band top (4 atoms, 240 k-points): 45 s on 16 vCPUs (Intel Xeon).", "Its runs, timed or not, include those on the perfect crystal, and the semilocal search for the defect's structures."]}}